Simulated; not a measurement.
{"formula": "GdCdSn2", "space_group": "P4/mmm", "property": "orbital make-up of the electronic states", "method": {"name": "r²SCAN, with Löwdin's projections of the states", "program": "our DFT code", "known_error": "In our tests on 61 crystals, our DFT code and VASP agreed within 0.05 eV on a centre and 1 point on a share nine times in ten, but another choice of orbitals often changes a share by 10 to 60% of itself, and typically moves a centre by 0.1 eV, or by 0.3 for an early metal's d and 0.7 for a metal's p."}, "notes": ["Our DFT code projects the states on free atoms' orbitals, made orthogonal by Löwdin's method, and our own script averages over energy, so counts and shares are approximate.", "A shell's centre is the mean energy of the middle 80% of its filled states, over all its element's atoms, and its marks are the means around their 10% and 90% points. Its count includes its share of the bonds, so a formally empty shell has one too.", "In our tests against measurement (in arXiv:1505.05245 and arXiv:2007.11150), r²SCAN put the d states of Zn and Cd 1.6 to 3.2 eV too high.", "r²SCAN puts Gd's filled 4f states about 3 eV too high, and its empty ones too low.", "Energies are from the Fermi level, and states are counted down to −12 eV, or −17 for Gd 5d, Cd 4d, Sn 5s and Sn 5p. A shell may have gaps between its marks, so its centre is a mean and needn't be a level. Weight in a distant band can pull a mark far out, and the centre too.", "Densities of states are of both spins, and are converged to about 5%, except beside narrow peaks and in dips. Those at the Fermi level are averaged over about 0.1 eV, so beside a steep edge they take in its tail.", "The rest of the states lies in shells that aren't named, such as most elements' outer s, or in no orbital, as between the atoms. Most metals' empty p shells aren't projected on, so their neighbours' counts and shares take in part of that weight.", "The d shell of Gd is wide enough to take in part of the neighbours' states, so its weight in the filled states and at the Fermi level can be too high.", "These states are calculated without spin–orbit coupling, which would split Gd 4f and Sn 5p.", "The remaining notes are on the crystal's structure and ground state.", "r²SCAN can choose the wrong magnetic order in a metal."], "values": {"filled_shells": {"Gd 5d": {"electrons_per_atom": 2.5, "centre_eV": -2.63, "lower_mark_eV": -7.3, "upper_mark_eV": -0.6}, "Gd 4f": {"electrons_per_atom": 7.1, "centre_eV": -5.72, "lower_mark_eV": -5.7, "upper_mark_eV": -5.7}, "Cd 4d": {"electrons_per_atom": 9.9, "centre_eV": -9.36, "lower_mark_eV": -9.6, "upper_mark_eV": -9.1}, "Sn 5s": {"electrons_per_atom": 1.5, "centre_eV": -7.37, "lower_mark_eV": -9.7, "upper_mark_eV": -3.0}, "Sn 5p": {"electrons_per_atom": 2.8, "centre_eV": -2.87, "lower_mark_eV": -6.8, "upper_mark_eV": -0.8}}, "states_at_the_fermi_level_per_eV_per_atom": 0.38, "mean_states_per_eV_per_atom_in_ranges_from_the_fermi_level": {"−1.5 to 0 eV": 0.41, "−0.3 to 0 eV": 0.38, "0 to 0.3 eV": 0.44, "0 to 1.5 eV": 1.3}, "shares_at_the_fermi_level_percent": {"Sn 5p": 44, "Gd 5d": 27, "Sn 5s": 8, "Gd 4f": 6, "Cd 4d": 1, "the rest": 15}, "states_at_the_fermi_level_per_eV_per_atom_of_its_element": {"Gd 5d": 0.41, "Gd 4f": 0.086, "Cd 4d": 0.008, "Sn 5s": 0.057, "Sn 5p": 0.33}}, "structure": {"cell": {"a": 4.755, "c": 4.422}, "sites": [["Gd", "1a", 0, 0, 0], ["Cd", "1c", 0.5, 0.5, 0], ["Sn", "2e", 0, 0.5, 0.5]], "relaxed_in": "r²SCAN", "starting_structure": "a calculated one, made by putting other elements into a structure from the Materials Project or the Crystallography Open Database and relaxing it with the learned potential PET-OMat"}, "ground_state": {"method": "r²SCAN", "program": "our DFT code", "energy_above_hull_meV_per_atom": 0, "magnetic_order": "antiferromagnetic"}, "notes_on_the_results": {"notes": ["Within 1.5 eV of the Fermi level the density of states, per eV and atom and averaged over about 0.1 eV, is highest (5.16) at +1.40 eV. Within 1.5 eV of the Fermi level it is lowest (0.36) at −0.25 eV."]}, "run_times": {"this_property": ["Our DFT code, r²SCAN single point with density of states (8 atoms, 288 k-points, 1,500-point k-mesh for the density of states, spin-polarised): 40 s on 16 vCPUs (Intel Xeon)."]}}